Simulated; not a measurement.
{"formula": "MgZnSe2", "space_group": "P-4m2", "property": "a dopant's or impurity's charge states, levels and formation energy", "of": {"defect": "Mn on Zn's site"}, "series": ["Guests on Zn's site in MgZnSe2 (P-4m2)", "Mn on Zn's site in different crystals"], "results": {"r²SCAN+rVV10": {"method": {"name": "r²SCAN+rVV10 supercell at one k-point, searched from several starting structures in PBEsol, corrected for its size, and set against HSE06's band edges", "program": "VASP 6.6.1 for the supercells and the alignment of the band edges, and our DFT code for the host's permittivities, gap in HSE06 and competing phases, with our own scripts for the search, the relaxations and the size correction", "known_error": "As it's run here, against 45 measured levels of 3d metals on a site (19 in Si or Ge), this method was 0.21 eV off on average, or 17% of the gap (101% at worst), and mostly too high, where guessing mid-gap is 24% off. Any that it didn't find in the gap (8) count as at its edge. That missed our pass mark, since it often mistook the change from one guest to another. As it's run here, 30 levels of 3d metals were 0.19 eV from measured ones on average, or 22% of their mean depth, and mostly too high. Any that it didn't find in the gap (1) count as at its edge. The tests of the method as it's run here weren't blind: the calculation, and our rules for which values count, were refined after results on those cases had been seen, though nothing was fitted to them. With earlier builds and no larger supercell, a blind test passed our mark on 28 levels of Ti to Cu, nearly all in tetrahedral semiconductors, whose depths were 0.18 eV from measured ones on average (21% of the mean depth), though both in gaps of over 3.5 eV were 0.8 eV too high. Formation energies were checked only for 8 interstitial 3d metals in Si, and were 0.43 eV (16%) from measured ones on average, and mostly too low.", "formation_energies": "They are VASP's, all raised by 0.01 eV, which is our DFT code's difference from it on single points at a charge of 0, each with its own elements. That is because VASP's PAW files here are lighter."}, "values": {"host_band_gap_in_HSE06_eV": 2.94, "stable_charges": [1, 0], "transition_levels": [{"charges": "+1/0", "above_valence_band_eV": 0.18, "below_conduction_band_eV": 2.76}], "formation_energy_with_fermi_level_at_valence_band_top_eV": {"+1": -0.14, "0": 0.05, "-1": 3.97}, "formation_energy_with_fermi_level_in_mid_gap_eV": 0.05, "growth_for_these_energies": {"favours_the_defect": "most", "chemical_potentials_from_elements_at_0_K_eV": {"Mn": -1.79, "Zn": -1.46}, "in_equilibrium_with": ["the phases into which the crystal would decompose, in its place", "solid ZnSe from the Materials Project", "solid MnSe from the Materials Project"]}, "unpaired_electrons": {"+1": 4, "0": 5}}, "bader_charges": {"method": "Bader's partition of r²SCAN+rVV10's density in our DFT code, on VASP's structures and spins, in units of e. They are usually much smaller than formal charges.", "by_the_cell's_charge": {"+1": {"guest": 1.17, "atom_that_it_replaces": 0.85, "nearest_neighbours": [{"element": "Se", "count": 4, "mean_charge": -1.22, "in_the_perfect_crystal": -1.25}]}, "0": {"guest": 1.14, "atom_that_it_replaces": 0.85, "nearest_neighbours": [{"element": "Se", "count": 4, "mean_charge": -1.32, "in_the_perfect_crystal": -1.25}]}}}, "second_code": {"method": "Our DFT code repeated the stable states in r²SCAN+rVV10 as single points on VASP's structures and spins, with its own PAW files and its own energies of the elements. It then searched each for a lower electronic state, with the spin free and the atoms held. The structures, the band edges, any change in a larger supercell and any hydrogen-like estimate are taken from the first calculation, so those aren't checked.", "levels_above_valence_band": {"(+1/0)": {"VASP_eV": 0.18, "dft_eV": 0.2, "difference_as_percent_of_the_gap": 0.3}}, "formation_energy_from_the_elements_in_mid_gap": {"VASP_eV": -0.29, "dft_eV": -0.28, "difference_as_percent": 4.4}, "search_by_charge": {"+1": "It found no state more than 0.05 eV lower.", "0": "It found no state more than 0.05 eV lower."}}}, "HSE06": {"method": {"name": "HSE06 supercell at one k-point, with the atoms relaxed from where r²SCAN+rVV10 left them after a search in PBEsol, and corrected for its size", "program": "Our DFT code, after the semilocal runs in VASP 6.6.1, with our own scripts for the search, the relaxations and the size correction", "known_error": "As it's run here, against 45 measured levels of 3d metals on a site (19 in Si or Ge), this method was 0.18 eV off on average, or 16% of the gap (101% at worst), where guessing mid-gap is 24% off. Any that it didn't find in the gap (7) count as at its edge. That missed our pass mark, since it often mistook the change from one guest to another. As it's run here, 30 levels of 3d metals were 0.18 eV from measured ones on average, or 21% of their mean depth. Any that it didn't find in the gap (5) count as at its edge. The tests of the method as it's run here weren't blind: the calculation, and our rules for which values count, were refined after results on those cases had been seen, though nothing was fitted to them."}, "values": {"host_band_gap_eV": 2.94, "stable_charges": [0], "transition_levels": []}}, "DD-RSH-CAM": {"method": {"name": "DD-RSH-CAM supercell at one k-point, with the atoms relaxed from where r²SCAN+rVV10 left them after a search in PBEsol, and corrected for its size", "program": "Our DFT code, after the semilocal runs in VASP 6.6.1, with our own scripts for the search, the relaxations and the size correction", "known_error": "As it's run here, against 42 measured levels of 3d metals on a site (19 in Si or Ge), this method was 0.23 eV off on average, or 19% of the gap (89% at worst), where guessing mid-gap is 24% off. Any that it didn't find in the gap (7) count as at its edge. That missed our pass mark, since it often mistook the change from one guest to another. It gave no value for 3 more. As it's run here, 27 levels of 3d metals were 0.44 eV from measured ones on average, or 51% of their mean depth. We count that as a miss. Any that it didn't find in the gap (7) count as at its edge. It gave no value for 3 more, which may be the harder ones. The tests of the method as it's run here weren't blind: the calculation, and our rules for which values count, were refined after results on those cases had been seen, though nothing was fitted to them."}, "values": {"stable_charges": null, "transition_levels": null}}}, "agreement": "The functionals r²SCAN+rVV10 and HSE06 disagree on whether this defect can turn positive (a donor level): in r²SCAN+rVV10 it is stable at a charge of +1 and 0; in HSE06 at 0. A level counts here however deep it is, and needn't dope the crystal. The defect has no settled list of charges in DD-RSH-CAM. No level has a value in two of them. Levels that aren't settled in DD-RSH-CAM are left out of this comparison, and may differ more. These results aren't independent: the hybrids start from r²SCAN+rVV10's structures and spins, or from each other's, and try no other charge, and r²SCAN+rVV10 takes HSE06's band edges.", "formation_energy_from_the_elements_in_mid_gap": {"about": "The guest comes from its element at 0 K, and any atom that it replaces returns to its own, so no compound limits their chemical potentials. The Fermi level is in the middle of HSE06's gap, and each method has its own lowest charge there. The elements have r²SCAN's structures and magnetic orders in each method, but for weak moments and moves worth under 0.05 eV, and any change that r²SCAN found in a larger supercell is added in each. Unless it's noted otherwise, the r²SCAN and rev-vdW-DF2 values are VASP's, shifted by our DFT code's difference from it on single points in r²SCAN. The HSE06 value comes from the same code and supercells as its levels, with no dispersion forces. The rev-vdW-DF2 value comes from single points in VASP on r²SCAN's structures and spins, at each charge within 0.5 eV of the lowest in r²SCAN. HSE06's and rev-vdW-DF2's formation energies haven't been checked against measurements. HSE06's value rests on elemental Mn, and a hybrid is poorly suited to a magnetic metal.", "r²SCAN+rVV10": {"program": "VASP, shifted towards our DFT code", "charge": 0, "energy_eV": -0.28}, "HSE06": {"program": "our DFT code", "charge": 0, "energy_eV": -0.87, "by_charge_with_fermi_level_at_valence_band_top_eV": {"0": -0.87}}, "rev-vdW-DF2": {"program": "VASP, shifted towards our DFT code", "charge": 0, "energy_eV": 0.51}, "agreement": {"on_the_sign": "they disagree", "spread_eV": 1.38, "spread_as_percent_of_the_mean_size": 249}}, "explaining_quantities": {"about": "These are for the first supercell, and the charges that came out stable, except those whose energy is only an estimate. Each functional relaxes from the last one's structure, and stops once it's predicted to gain under 8 meV more (16 in r²SCAN, after its first step), so distances may be a few hundredths of an Å off its own minimum, or still the last one's. One k-point can split bonds that should be equal, by as much as 6% for a soft centre in a narrow gap, and so a splitting of that size doesn't show a real distortion. A guest's move off its site may be false too. Orbitals are Kohn–Sham ones at the supercell's one k-point, which misses the band edges, and count from that functional's own valence-band top with no correction for the cell's charge, so they aren't transition levels. The nearest atoms needn't all be bonded.", "host_band_edges_on_r²SCAN+rVV10's_structure_with_the_mean_potentials_aligned": {"r²SCAN+rVV10": {"valence_band_top_eV": 0.0, "conduction_band_bottom_eV": 2.42}, "HSE06": {"valence_band_top_eV": -0.35, "conduction_band_bottom_eV": 2.6}}, "host_static_permittivity_in_r²SCAN_principal_values": [7.8, 8.1, 8.1], "r²SCAN+rVV10": {"moments_and_shares": "within VASP's atomic spheres", "nearest_atoms_of_the_replaced_atom_Å": {"Se": [2.47, 2.47, 2.47, 2.47]}, "by_charge": {"+1": {"nearest_atoms_Å": {"Se": [2.48, 2.49, 2.49, 2.49]}, "guest_off_its_site_Å": 0.01, "largest_move_of_a_host_atom_Å": 0.08, "the_cell's_moment_μB": 4, "moment_on_the_guest_μB": 4.13, "highest_filled_orbital": {"eV": -0.12, "percent_on_the_guest": 18}, "lowest_empty_orbital": {"eV": -0.01, "percent_on_the_guest": 25}}, "0": {"nearest_atoms_Å": {"Se": [2.53, 2.54, 2.54, 2.54]}, "guest_off_its_site_Å": 0.01, "largest_move_of_a_host_atom_Å": 0.08, "the_cell's_moment_μB": 5, "moment_on_the_guest_μB": 4.39, "highest_filled_orbital": {"eV": 0.06, "percent_on_the_guest": 27}, "lowest_empty_orbital": {"eV": 3.14, "percent_on_the_guest": 70}}}}, "HSE06": {"moments_and_shares": "Hirshfeld's and Voronoi's, in our DFT code", "nearest_atoms_of_the_replaced_atom_Å": {"Se": [2.47, 2.47, 2.47, 2.47]}, "by_charge": {"0": {"no_atom_moved_in_this_functional": true, "nearest_atoms_Å": {"Se": [2.54, 2.54, 2.54, 2.54]}, "guest_off_its_site_Å": 0.01, "largest_move_of_a_host_atom_Å": 0.08, "the_cell's_moment_μB": 5, "moment_on_the_guest_μB": 4.59, "highest_filled_orbital": {"eV": -0.08, "percent_on_the_guest": 11}, "lowest_empty_orbital": {"eV": 3.96, "percent_on_the_guest": 10}}}}, "DD-RSH-CAM": {"moments_and_shares": "Hirshfeld's and Voronoi's, in our DFT code", "nearest_atoms_of_the_replaced_atom_Å": {"Se": [2.48, 2.48, 2.48, 2.48]}, "by_charge": {"+1": {"is_settled": false, "nearest_atoms_Å": {"Se": [2.54, 2.55, 2.57, 2.58]}, "guest_off_its_site_Å": 0.02, "largest_move_of_a_host_atom_Å": 0.1, "the_cell's_moment_μB": 4, "moment_on_the_guest_μB": 4.67, "highest_filled_orbital": {"eV": -0.24, "percent_on_the_guest": 0}, "lowest_empty_orbital": {"eV": 0.61, "percent_on_the_guest": 6}}, "0": {"is_settled": false, "nearest_atoms_Å": {"Se": [2.56, 2.56, 2.57, 2.57]}, "guest_off_its_site_Å": 0.0, "largest_move_of_a_host_atom_Å": 0.09, "the_cell's_moment_μB": 5, "moment_on_the_guest_μB": 4.73, "highest_filled_orbital": {"eV": -0.18, "percent_on_the_guest": 5}, "lowest_empty_orbital": {"eV": 4.8, "percent_on_the_guest": 2}}}}}, "structure": {"host": {"relaxed_in": "r²SCAN+rVV10", "relaxed_by": "our DFT code", "cell": {"a": 4.081, "c": 5.816}, "sites": [["Mg", "1a", 0, 0, 0], ["Zn", "1c", 0.5, 0.5, 0.5], ["Se", "2g", 0, 0.5, 0.2628]], "starting_structure": "an ordered model of a disordered alloy, made by putting other elements into a structure from the Materials Project or the Crystallography Open Database and relaxing it with the learned potential PET-OMat"}, "defect_in_r²SCAN+rVV10": {"supercell_vectors_Å": [[-4.081, -8.161, -5.816], [4.081, -8.161, 5.816], [-8.161, 4.081, 5.816]], "the_16_nearest_atoms_from_the_guest_by_charge_Å": {"+1": [["Se", -0.04, -2.04, 1.41], ["Se", 0.04, 2.05, 1.4], ["Se", 2.06, 0.03, -1.4], ["Se", -2.06, -0.04, -1.4], ["Zn", 0.0, -4.1, -0.06], ["Zn", 0.02, 4.1, -0.07], ["Mg", -2.05, 2.02, 2.92], ["Zn", -4.11, -0.01, 0.01], ["Mg", 2.06, -2.03, 2.93], ["Mg", -2.02, 2.04, -2.95], ["Zn", 4.11, 0.01, 0.01], ["Mg", 2.05, -2.03, -2.95], ["Mg", 2.09, 2.04, 2.94], ["Mg", -2.03, -2.08, -2.97], ["Mg", -2.1, -2.04, 2.95], ["Mg", 2.06, 2.07, -2.97]], "0": [["Se", -0.01, -2.1, 1.42], ["Se", 0.0, 2.11, 1.41], ["Se", -2.1, 0.0, -1.42], ["Se", 2.1, 0.01, -1.42], ["Zn", 0.0, -4.09, -0.01], ["Zn", 0.0, 4.11, -0.02], ["Mg", 2.05, -2.05, 2.91], ["Zn", 4.11, 0.01, 0.0], ["Mg", -2.05, 2.05, 2.91], ["Mg", 2.05, 2.05, 2.91], ["Zn", -4.11, 0.0, -0.01], ["Mg", 2.05, -2.04, -2.93], ["Mg", -2.06, -2.05, 2.92], ["Mg", -2.05, -2.05, -2.93], ["Mg", -2.05, 2.05, -2.93], ["Mg", 2.05, 2.06, -2.93]]}}}, "notes": {"on all the methods": ["Charges from +3 to −1 were calculated, in a supercell of 48 atoms whose images lie 10.8 Å apart. There, at one mean-value k-point, away from Γ, VASP relaxed 37 defect structures with PBEsol, and then, with r²SCAN+rVV10, the best at each charge that the defect held. A relaxation stops, often at its first step in the second functional, once it is predicted to gain under 4 meV more in the first or 8 meV in the second (16 after its first step), and that gain is counted. One that runs out of steps may have up to 50 meV left. The size correction (after Kumagai and Oba) uses a static permittivity of 7.8 to 8.1 by axis. Of the structures in PBEsol, 12 began from random distortions, at charges of +2, +1 and 0. Where PBEsol left other forms near the best there, the lowest few were relaxed in r²SCAN+rVV10 too. That stage found no clearly lower state that is counted.", "With r²SCAN+rVV10, VASP also ran the states that are stable or nearly so in a larger supercell, of 96 atoms whose images lie 14.2 Å apart, but at a charge of +1, a carrier that was held in the first cell didn't stay localised there by our test, which can be too strict. So they all keep the first cell's energies, of which that state's is less sure than usual.", "Every value leaves out spin–orbit coupling, which in r²SCAN+rVV10 narrows the host's gap by 0.12 eV (5%).", "The host was relaxed with its symmetry kept. On a coarser k-mesh that both codes took, VASP's gap with the supercell's PAW files differs from our DFT code's in HSE06 by −0.015 eV (−0.5%), and in DD-RSH-CAM by −0.023 eV (−0.6%).", "DD-RSH-CAM's share of exact exchange comes from the electronic permittivity in r²SCAN, and wasn't made self-consistent. Fitted to the screening in the random-phase approximation on r²SCAN's bands, its inverse range is 1.19 Å⁻¹.", "The search can still miss a lower structure. In 91 settled defects of a random sample, twelve further random starting structures at each charge that they held lowered the least energy at some Fermi level by over 0.1 eV in 11, in r²SCAN's first supercell. The median of those falls was 0.4 eV (17% of the gap), and the largest 1.9 eV. Counting unstable charges too, 27 of 424 states fell by over 0.1 eV. This record's values include no such further random structures.", "To scale any error here, 0.1 eV is 3.4% of this crystal's gap in HSE06. The tests and other runs of ours that the methods' notes cite mostly used earlier builds of the programs."], "on r²SCAN+rVV10": ["Aligned by the mean electrostatic potential, HSE06's valence-band top lies 0.35 eV below r²SCAN+rVV10's, and its conduction-band bottom 0.18 eV above r²SCAN+rVV10's, whose gap is 2.42 eV with the supercell's settings. Unless it is said below, a deep level stays put while those edges move, so its depth changes by that edge's shift.", "At a charge of +1, with four unpaired electrons and 91% of the atoms' spin on one Mn, it has 4 Se at 2.49 Å, where Zn had 4 Se at 2.46 Å. At a charge of 0, with five unpaired electrons and 97% of the atoms' spin on one Mn, it has 4 Se at 2.54 Å, where Zn had 4 Se at 2.46 Å.", "These energies put the crystal 29 meV per atom above its competing phases of other formulas, which is within the functional's error, so it is taken as level with them, which narrows the chemical potentials' range or fixes them.", "The following capture's numbers are only for information, and aren't settled, since a carrier didn't stay localised in the larger supercell. At a charge of +1 the defect can capture an electron from the conduction-band bottom, which frees 2.76 eV. The atoms then move, by 1.7 amu^½ Å in mass-weighted distance, and give 0.22 eV to phonons, so the emission peaks at 2.53 eV. Of that relaxation, 0.11 eV is the correction for the cell's size, mostly for the ions' polarisation beyond it. The motion and its forces are only those within the cell. By the forces that set off that motion, the phonons' mean energy is 29 meV, and so the Huang–Rhys factor is 7.7. That makes the band 0.19 eV wide at half its height in the cold, and 0.27 eV at 300 K. The two states' parabolas cross 7.2 eV up, which is the classical barrier to capture without light. Any error in HSE06's gap passes into these energies.", "Where Mn has a partly filled d or f shell, its levels are less sure, since r²SCAN misplaces such a shell.", "These numbers aren't settled, and are only for information. With the Fermi level at the valence-band top, the formation energy came out at 1.21 eV at a charge of +3 and 0.23 eV at +2.", "With the Fermi level less than 0.14 eV above the valence-band top its energy is below zero, so it would form until it had pushed the Fermi level back.", "At a charge of −1, where it isn't stable, the last carriers may be the band's own, which only so small a cell holds near the defect. The level (+1/0) lies inside r²SCAN's own valence band, and would leave the gap if it moved with that edge to HSE06's. HSE06 often makes so wide a gap too narrow, by a few tenths of an eV or, in the widest, by over 2 eV, so levels may lie further from one edge or both than is given, and one just inside the true gap may be missed. The edges' error also passes into the formation energies of charged states, and of those with a shallow or localised carrier.", "The chemical potentials rest on energies at 0 K in r²SCAN+rVV10, by our DFT code, of the elements, the host and any competing phases, each relaxed within its symmetry and searched for lower magnetic states in small cells. Those phases were picked from lists of known and predicted crystals by earlier calculations and learned potentials' estimates, so one may have been missed. Unmeasured cells that seem to be only the host with a little of the guest weren't counted.", "The formation energy depends only on the difference between the two chemical potentials, and other pairs may give the same.", "Only the nearest neighbours are listed, so longer bonds may be left out."], "on HSE06": ["Our DFT code then relaxed the perfect cell and five of the defect's structures in HSE06, on the same lattice but without dispersion forces. The perfect cell's atoms moved by up to 0.01 Å, which gained 0.00 eV, and the defect's structures were given the same moves beforehand. The valence-band top and the gap of 2.94 eV are HSE06's by our DFT code for the crystal's own cell, whose atoms were relaxed likewise, but on a k-mesh and with its symmetry kept. That hardly changed the gap.", "At each structure's end our DFT code searched for a lower electronic state, with the net spin free. The atoms were held in that search, so it can miss a state that is lower only once they have moved. For the states that count it found none more than 0.03 eV lower.", "The defect is neutral at every Fermi level, with no level found in the gap. No positive state was found to be stable in the gap (though the crossing (+1/0) lies only 0.12 eV inside the valence band). No negative state was found to be stable in the gap.", "Counting from the valence-band top, the study from r²SCAN+rVV10's energies, in the same gap, has (+1/0) at 0.19 eV.", "At a charge of 0, with five unpaired electrons and 92% of the atoms' spin on one Mn, it has 4 Se at 2.54 Å, where Zn had 4 Se at 2.47 Å.", "The defect's own relaxation in HSE06 gained 0.05 eV at +3, 0.03 eV at +2, 0.01 eV at +1, 0.00 eV at 0 and 0.01 eV at −1.", "Where Mn has a partly filled d or f shell, its levels are less sure, since its starting structures and spins come from semilocal functionals, and a hybrid too can misplace such a shell.", "HSE06 often makes so wide a gap too narrow, by a few tenths of an eV or, in the widest, by over 2 eV, so levels may lie further from one edge or both than is given, and one just inside the true gap may be missed.", "Only the nearest neighbours are listed, so longer bonds may be left out."], "on DD-RSH-CAM": ["Our DFT code then relaxed the perfect cell and five of the defect's structures in DD-RSH-CAM, on the same lattice but without dispersion forces. The perfect cell's atoms moved by up to 0.02 Å, which gained 0.04 eV, and the defect's structures were given the same moves beforehand. The valence-band top and the gap of 3.75 eV are DD-RSH-CAM's by our DFT code for the crystal's own cell, whose atoms were relaxed likewise, but on a k-mesh and with its symmetry kept. That widened the gap by 0.01 eV. DD-RSH-CAM's share of exact exchange falls from 100% at short range to 19% at long range, which is the inverse of the crystal's electronic permittivity, and is half way between at 0.4 Å.", "At each structure's end our DFT code searched for a lower electronic state, with the net spin free. The atoms were held in that search, so it can miss a state that is lower only once they have moved. For the states that count it found none more than 0.03 eV lower.", "Its levels in DD-RSH-CAM aren't settled, since at a charge of +1 a carrier has a wide orbital, which in so small a cell gains up to 0.3 eV too much by exchange with itself.", "Counting from the valence-band top, the study from r²SCAN+rVV10's energies, in HSE06's gap of 2.9 eV, has (+1/0) at 0.19 eV. That puts (+1/0) 2.76 eV below HSE06's conduction-band bottom.", "These further numbers aren't settled. By DD-RSH-CAM's own states, at +3, +2, +1, 0 and −1, (+1/0) lies 0.04 eV above the valence-band top. The energy of so spread a hole depends on the cell. At its one k-point, the perfect crystal's highest filled level lies 0.27 eV below the valence-band top, and the hole gains up to 0.33 eV by exchange with itself."]}, "run_times": ["HSE06 single point, with a search for lower states, in our DFT code (48 atoms): 156 s on 8 vCPUs (AMD EPYC).", "HSE06 relaxation, with a search for lower states, in our DFT code, 6 runs (48 atoms): 118 to 668 s each on 8 vCPUs (AMD EPYC, Intel Xeon).", "HSE06 band edges of the host in our DFT code, 2 runs (4 atoms): 14 to 16 s each on 16 vCPUs (Intel Xeon).", "HSE06 relaxation of the host's own cell in our DFT code (4 atoms): 27 s on 8 vCPUs (Intel Xeon).", "DD-RSH-CAM single point, with a search for lower states, in our DFT code (48 atoms): 290 s on 8 vCPUs (AMD EPYC).", "DD-RSH-CAM relaxation, with a search for lower states, in our DFT code, 6 runs (48 atoms): 184 to 1,628 s each on 8 vCPUs (AMD EPYC).", "DD-RSH-CAM band edges of the host in our DFT code, 2 runs (4 atoms): 7 to 30 s each on 16 vCPUs (AMD EPYC, Intel Xeon).", "DD-RSH-CAM relaxation of the host's own cell in our DFT code (4 atoms): 16 s on 8 vCPUs (Intel Xeon).", "HSE06 single point of a reference in our DFT code, 2 runs (2 to 29 atoms): 20 to 716 s each on 8 vCPUs (AMD EPYC).", "r²SCAN+rVV10 single point, with a search for lower states, in our DFT code, 3 runs (48 atoms): 64 to 82 s each on 8 vCPUs (AMD EPYC, Intel Xeon).", "r²SCAN+rVV10 single point of a reference in our DFT code, 2 runs (2 to 29 atoms): 7 to 79 s each on 8 vCPUs (AMD EPYC, Intel Xeon)."]}